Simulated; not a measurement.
{"formula": "Ti5CN4", "space_group": "R-3m", "property": "electric field gradients and quadrupole couplings", "method": {"name": "r²SCAN", "program": "dft", "known_error": "In our tests on 74 crystals, 83 quadrupole couplings of various elements lay typically 10% from the measured ones, and within 25% four times in five, though small ones can be far off."}, "notes": ["The gradients are for atoms at rest. Vzz is the tensor's principal value of largest size. A coupling is the size of eQVzz/h, for the isotope's tabulated quadrupole moment Q (Stone, IAEA, INDC(NDS)-0833, 2021). A site's number counts its element's sites in the structure's order."], "caution": "Some of these results are doubtful; see the notes after them.", "values": {"sites": {"Ti1": {"Vzz_1e21_V_per_m2": 0.18, "asymmetry": 0.0, "isotope": "49Ti", "quadrupole_coupling_size_MHz": 1.06, "highest_NQR_line_MHz": 0.227}, "Ti2": {"Vzz_1e21_V_per_m2": 0.14, "asymmetry": 0.0, "isotope": "49Ti", "quadrupole_coupling_size_MHz": 0.864, "highest_NQR_line_MHz": 0.185}, "Ti3": {"Vzz_1e21_V_per_m2": 0.07, "asymmetry": 0.0, "isotope": "49Ti", "quadrupole_coupling_size_MHz": 0.407, "highest_NQR_line_MHz": 0.087}, "C": {"Vzz_1e21_V_per_m2": 0.08, "asymmetry": 0.0}, "N1": {"Vzz_1e21_V_per_m2": -0.13, "asymmetry": 0.0, "Vzz_axis": "along c", "isotope": "14N", "quadrupole_coupling_size_MHz": 0.064, "highest_NQR_line_MHz": 0.048}, "N2": {"Vzz_1e21_V_per_m2": -0.05, "asymmetry": 0.0, "Vzz_axis": "along c", "isotope": "14N", "quadrupole_coupling_size_MHz": 0.026, "highest_NQR_line_MHz": 0.02}}}, "structure": {"cell": {"a": 3.007, "c": 36.798}, "sites": [["Ti", "3a", 0, 0, 0], ["Ti", "6c", 0, 0, 0.1998], ["Ti", "6c", 0, 0, 0.3994], ["C", "3b", 0, 0, 0.5], ["N", "6c", 0, 0, 0.0988], ["N", "6c", 0, 0, 0.3001]], "relaxed_in": "r²SCAN", "starting_structure": "a calculated one from the Materials Project"}, "ground_state": {"method": "r²SCAN", "program": "dft", "energy_above_hull_meV_per_atom": 11, "magnetic_order": "none"}, "notes_on_the_results": {"notes": ["At N2, a coarser mesh of k-points changes the gradient by 35%.", "By Löwdin's projections, N1's p orbital along the axis of Vzz holds 1.43 electrons, and the two across it 1.44 each on average; N2's p orbital along the axis of Vzz holds 1.44 electrons, and the two across it 1.44 each on average. These counts move charge from anions to cations, so they compare only between sites with like neighbours, and to about 0.03 electron. In our tests an imbalance of under 0.2 electron followed the gradient poorly.", "At Ti1, Ti2, Ti3 and C, a coarser mesh of k-points may change the gradient by up to a quarter, or by 0.04 × 10²¹ V/m² where it is small."]}, "run_times": {"this_property": ["r²SCAN single point with electric field gradients, 2 runs (10 atoms): 8 s (1,936 k-points) and 14 s (5,292 k-points) on 16 vCPUs (AMD EPYC).", "r²SCAN single point (10 atoms, 1,024 k-points): 24 s on 4 vCPUs (Intel Xeon).", "Together these used 7.5 vCPU-minutes."]}}